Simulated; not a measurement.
{"property": "hyperfine couplings of a paramagnetic defect, as ESR and ENDOR would see them", "host": "wurtzite AlN", "formula": "AlN", "defect": "Ag on a site of Al", "symbol": "Ag_Al", "charge": 1, "spin_S": "3/2", "method": "Every coupling is calculated by DFT, and not measured, in the plane-wave PAW program VASP 6.6.1 (a patched build), with the tensors as in Szász, Hornos, Marsman and Gali (Phys. Rev. B 88, 075202). Each is under its method's name: the screened hybrid HSE06; DD-PBE0, an unscreened hybrid with a share of 1/ε∞ = 0.236 of exact exchange (with ε∞ from r²SCAN in our DFT code); the meta-GGA r²SCAN; or the GGA PBEsol. With less exact exchange a trapped carrier tends to spread further. The cell has 160 sites, on r²SCAN's lattice from our DFT code, with the Γ point alone, a cutoff of 400 eV and the PAW files Ag_sv_GW, Al_GW and N. The starting structure and the spin came from an earlier search over sites, shapes and spins, in r²SCAN and HSE06 in our DFT code. HSE06 relaxed it at that spin, aiming at forces under 0.05 eV/Å. Each method was then made self-consistent at that one structure and spin, from HSE06's orbitals. To show the one k-point's error, which is probably smaller in the hybrids, PBEsol was also run on a 2×2×2 Monkhorst–Pack mesh. The contact term includes VASP's perturbative term for the core's polarisation at Ag and N, which VASP finds with a GGA's potential in every method. It leaves out the frozen core's polarisation at Al. No zero-field splitting is given, since this method can't give one for spins on heavier atoms or on separate anions. The calculation is scalar-relativistic, with no spin–orbit coupling, and so has no g shift and no orbital term. It has no vibrations either. Nuclear spins, moments and abundances are from EasySpin's table, after Stone (IAEA INDC(NDS)-0658 and 0650).", "lab_check": "For transition-metal guests' own nuclei, the method missed its check against 28 measured couplings: HSE06's median error in a coupling's size was 39%, with 8 within 30%. DD-PBE0's was 39%, r²SCAN's 51% and PBEsol's 48%. Even the 16 d³ and d⁵ ions of V to Fe, which have little orbital moment, were all too small in size in HSE06, by 30 to 57%. The 5 d⁷ and d⁸ ions of Co, Ni and Cu, whose orbital term is left out, were all too large, by 15 to 216%. For nuclei other than transition-metal guests' own, the method passed its check against 73 measured couplings of 45 centres: HSE06's median error in a coupling's size was 7%, with 65 within 30%. DD-PBE0's was 7%, r²SCAN's 10% and PBEsol's 19%. HSE06's median error in 16 measured quadrupole couplings' sizes was 8%, and 58 of 71 centres had the point group of their source's model. Signs weren't checked, and many of the measured values were read from abstracts or from others' tables. Another 8 measured centres have no finished calculation.", "known_error": "In tests in HSE06 on a few centres, the largest coupling of the atom with the most spin changed by up to 7% in a cell twice as large (5 centres, in SiC, AlN, Si₃N₄ and HfO₂), by up to 3% with a higher cutoff and finer grids (9 centres), and by under 1% when relaxed further (10). In the first two of those tests, weaker couplings changed by up to 11% and 6%. All of those were at the Γ point. For five more centres in smaller cells of InGaZnO₄, In₂O₃ and ZnO, three of them at a mean-value point, the higher cutoff and finer grids changed none by over 4%. In narrower gaps the spin reaches further, and the errors are larger: for Se⁺ in Si, in PBEsol, 512 sites on a mesh changed the nearest Si's coupling by about 20%, and a weaker one by over a factor of two. Each PAW file was tested on a few small radicals or free ions, against all-electron X2C in PySCF in the same functional, with the coupling's operator by our own code. Each isotope below has VASP's error in a for the worst test with s-like spin, and for the worst with pure p or d spin, whose a comes from polarisation alone, where there was such a test. Those errors are percentages of the all-electron HSE06 value, and a positive one lies on the side away from zero. With p or d spin, much of r²SCAN's and PBEsol's difference from HSE06 in a is this error in the core's treatment, so b and the atoms' spins compare the functionals more fairly. The field gradients weren't tested in that way. Quadrupole couplings of B, Zn, Ga, Ge and In may be somewhat off. Searching 47 defects again, with three times the random moves, found a state that was over 0.1 eV lower at 5 of their 154 stable charges (3%), all in oxides.", "definitions": "Couplings are for H = S·A·I, with the state's whole spin S, and include the sign of the isotope's magnetic moment. The isotropic part a is the contact term. The axial part b is half of the dipolar principal value of largest size, so an axial tensor has a + 2b along its axis and a − b across it. At g = 2, 28.0 MHz splits a line by 1 mT. Vzz is the electric field gradient's principal value of largest size, and η is |Vxx − Vyy|/|Vzz|. In the methods other than HSE06, b and Vzz are from the principal values whose axes lie nearest to HSE06's. An atom's spin is the net spin, in electrons, of all the space that is nearer to it than to any other atom, so a vacancy's is shared among its neighbours. The parts by angular momentum are those within its PAW sphere, which misses much of a diffuse orbital and can take in some of a neighbour's. Places are in Å from the defect's middle. They and the axes are in the Cartesian frame of the primitive cell below. A small v is a vacancy.", "notes": ["Another state, with Sz = 1/2, was relaxed too, and in HSE06 lies 0.20 eV above this one. That one has opposed spins, and so is a mixture of spin states, whose own energies usually lie further apart.", "Spin lies in the d shell of Ag. Except in high-spin d⁵ and octahedral d³, the missing orbital term can change its couplings by up to a factor of three, or even their sign.", "The quadrupole coupling of Al may be somewhat too small, through its PAW file."], "structure_in_HSE06": {"in_words": "One Ag lies on a 4-fold site of Al, with 4 N at 2.12 to 2.13 Å.", "atoms_as_element_x_y_z_spin": ["Ag 0.00 0.00 0.00 0.56", "N 1.75 -1.01 -0.65 0.52", "N -1.75 -1.01 -0.65 0.52", "N 0.00 2.02 -0.65 0.52", "N 0.00 0.00 2.13 0.46"]}, "spin_on_all_atoms_by_element": {"HSE06": {"Ag": 0.56, "Al": 0.04, "N": 2.4}, "DD-PBE0": {"Ag": 0.56, "Al": 0.04, "N": 2.39}, "r²SCAN": {"Ag": 0.58, "Al": 0.04, "N": 2.37}, "PBEsol": {"Ag": 0.6, "Al": 0.1, "N": 2.29}, "PBEsol on the mesh": {"Ag": 0.61, "Al": 0.11, "N": 2.29}}, "isotopes": {"¹⁰⁷Ag": {"I": "1/2", "γ/2π_MHz/T": -1.731, "natural_abundance_percent": 51.839, "tests_on_radicals": {"with pure d spin": {"all_electron_a_in_HSE06_MHz": 108, "VASP's_error_percent": {"HSE06": 2}}, "with s-like spin": {"all_electron_a_in_HSE06_MHz": -1759, "VASP's_error_percent": {"HSE06": 1, "r²SCAN": 1, "PBEsol": 0}}, "VASP's_error_in_b_in_HSE06_percent": 1}}, "¹⁴N": {"I": "1", "γ/2π_MHz/T": 3.078, "Q_barn": 0.02044, "natural_abundance_percent": 99.632, "tests_on_radicals": {"with s-like spin": {"all_electron_a_in_HSE06_MHz": 127, "VASP's_error_percent": {"HSE06": 2, "r²SCAN": 13, "PBEsol": 5}}, "with pure p spin": {"all_electron_a_in_HSE06_MHz": 26.2, "VASP's_error_percent": {"HSE06": 6, "r²SCAN": 67, "PBEsol": 22}}, "VASP's_error_in_b_in_HSE06_percent": 3}}, "²⁷Al": {"I": "5/2", "γ/2π_MHz/T": 11.103, "Q_barn": 0.1466, "natural_abundance_percent": 100.0, "tests_on_radicals": {"with s-like spin": {"all_electron_a_in_HSE06_MHz": 640, "VASP's_error_percent": {"HSE06": -1, "r²SCAN": -5, "PBEsol": 0}}, "with pure p spin": {"all_electron_a_in_HSE06_MHz": -118, "VASP's_error_percent": {"HSE06": 4, "r²SCAN": 11, "PBEsol": -4}}, "VASP's_error_in_b_in_HSE06_percent": 0}}}, "about_the_shells": "No symmetry was imposed on the runs. The approximate point group has those of the crystal's operations that keep the nearby atoms within 0.07 Å (0.2 Å in a flexible network, if its bonds match), and the main spins and their couplings within 15%, in HSE06 or on a mesh if one was run. Spins and tensors are averaged over it, since the supercell and its k-point often have less symmetry than the defect. Where they split like nuclei by more than that, the group found is too low. A shell is the nuclei of one element that lie about as far from the defect's middle and whose principal values match within about 5% of the largest, by symmetry or by chance. Its values are their mean, and its place, neighbours and axis are those of one of them. Only the defect's own atoms, those with the most spin and the most strongly coupled are given, and none that lies nearly as close to the defect's image in the next cell. The values are for one frozen structure, whose spin can be gathered on fewer atoms than ESR finds. A real centre that hops or tunnels between like distortions shows their average, and one on another of the host's sites may differ.", "approximate_point_group": "C3v", "shells": [{"nucleus": "¹⁰⁷Ag", "count": 1, "role": "the defect's own and the one with the most spin in HSE06", "place_Å": "0.00 0.00 0.00", "neighbours": "4 N at 2.12 to 2.13 Å", "spin_on_each_atom": {"HSE06": 0.56, "DD-PBE0": 0.563, "r²SCAN": 0.581, "PBEsol": 0.601, "PBEsol on the mesh": 0.606}, "spin_in_its_sphere_in_HSE06": {"s": -0.022, "p": 0.051, "d": 0.461, "f": 0.003}, "isotropic_a_MHz": {"HSE06": 90.5, "DD-PBE0": 89.4, "r²SCAN": 70.7, "PBEsol": 38.0, "PBEsol on the mesh": 38.4}, "core's_part_of_a_in_HSE06_MHz": 7.33, "axial_b_MHz": {"HSE06": 0.6, "DD-PBE0": 0.59, "r²SCAN": 0.61, "PBEsol": 0.56, "PBEsol on the mesh": 0.62}, "principal_values_in_HSE06_MHz": [91.7, 89.9, 89.9], "axis_of_b_in_HSE06": "0.00 0.00 1.00"}, {"nucleus": "¹⁴N", "count": 3, "place_Å": "-1.75 -1.01 -0.65", "from_the_nearest_atom_with_the_most_spin_Å": 2.12, "neighbours": "3 Al at 1.88 to 1.90 Å and 1 Ag at 2.12 Å", "spin_on_each_atom": {"HSE06": 0.523, "DD-PBE0": 0.521, "r²SCAN": 0.494, "PBEsol": 0.445, "PBEsol on the mesh": 0.446}, "spin_in_its_sphere_in_HSE06": {"s": 0.013, "p": 0.353}, "isotropic_a_MHz": {"HSE06": 5.74, "DD-PBE0": 5.53, "r²SCAN": 10.2, "PBEsol": 4.05, "PBEsol on the mesh": 4.16}, "core's_part_of_a_in_HSE06_MHz": -8.71, "axial_b_MHz": {"HSE06": 7.66, "DD-PBE0": 7.63, "r²SCAN": 7.13, "PBEsol": 5.72, "PBEsol on the mesh": 5.79}, "principal_values_in_HSE06_MHz": [21.1, -2.19, -1.66], "axis_of_b_in_HSE06": "0.82 0.47 0.33", "quadrupole_coupling_eQVzz/h_MHz": {"HSE06": 4.37, "DD-PBE0": 4.36, "r²SCAN": 3.99, "PBEsol": 3.46, "PBEsol on the mesh": 3.51}, "η_in_HSE06": 0.01}, {"nucleus": "¹⁴N", "count": 1, "place_Å": "0.00 0.00 2.13", "from_the_nearest_atom_with_the_most_spin_Å": 2.13, "neighbours": "3 Al at 1.89 Å and 1 Ag at 2.13 Å", "spin_on_each_atom": {"HSE06": 0.459, "DD-PBE0": 0.458, "r²SCAN": 0.437, "PBEsol": 0.399, "PBEsol on the mesh": 0.404}, "spin_in_its_sphere_in_HSE06": {"s": 0.012, "p": 0.314}, "isotropic_a_MHz": {"HSE06": 5.96, "DD-PBE0": 5.76, "r²SCAN": 9.75, "PBEsol": 4.24, "PBEsol on the mesh": 4.4}, "core's_part_of_a_in_HSE06_MHz": -7.77, "axial_b_MHz": {"HSE06": 6.77, "DD-PBE0": 6.74, "r²SCAN": 6.34, "PBEsol": 5.2, "PBEsol on the mesh": 5.29}, "principal_values_in_HSE06_MHz": [19.5, -0.81, -0.81], "axis_of_b_in_HSE06": "0.00 0.00 1.00", "quadrupole_coupling_eQVzz/h_MHz": {"HSE06": 3.89, "DD-PBE0": 3.88, "r²SCAN": 3.58, "PBEsol": 3.19, "PBEsol on the mesh": 3.21}, "η_in_HSE06": 0.0}, {"nucleus": "²⁷Al", "count": 6, "place_Å": "1.60 2.74 0.04", "from_the_nearest_atom_with_the_most_spin_Å": 3.17, "neighbours": "4 N at 1.87 to 1.89 Å", "spin_on_each_atom": {"HSE06": 0.003, "DD-PBE0": 0.003, "r²SCAN": 0.003, "PBEsol": 0.007, "PBEsol on the mesh": 0.007}, "spin_in_its_sphere_in_HSE06": {"s": -0.002, "p": -0.003, "d": 0.004}, "isotropic_a_MHz": {"HSE06": -5.61, "DD-PBE0": -5.5, "r²SCAN": -5.17, "PBEsol": -3.44, "PBEsol on the mesh": -2.6}, "axial_b_MHz": {"HSE06": 0.42, "DD-PBE0": 0.43, "r²SCAN": 0.43, "PBEsol": 0.53, "PBEsol on the mesh": 0.51}, "principal_values_in_HSE06_MHz": [-6.11, -5.95, -4.76], "axis_of_b_in_HSE06": "0.80 0.51 0.31", "quadrupole_coupling_eQVzz/h_MHz": {"HSE06": -2.99, "DD-PBE0": -2.99, "r²SCAN": -2.84, "PBEsol": -2.82, "PBEsol on the mesh": -2.76}, "η_in_HSE06": 0.87}, {"nucleus": "²⁷Al", "count": 3, "place_Å": "-1.58 -0.91 -2.55", "from_the_nearest_atom_with_the_most_spin_Å": 3.13, "neighbours": "4 N at 1.87 to 1.90 Å", "spin_on_each_atom": {"HSE06": 0.003, "DD-PBE0": 0.003, "r²SCAN": 0.002, "PBEsol": 0.005, "PBEsol on the mesh": 0.005}, "spin_in_its_sphere_in_HSE06": {"s": -0.002, "p": -0.002, "d": 0.003}, "isotropic_a_MHz": {"HSE06": -4.81, "DD-PBE0": -4.73, "r²SCAN": -4.75, "PBEsol": -3.35, "PBEsol on the mesh": -3.35}, "axial_b_MHz": {"HSE06": 0.43, "DD-PBE0": 0.43, "r²SCAN": 0.42, "PBEsol": 0.5, "PBEsol on the mesh": 0.49}, "principal_values_in_HSE06_MHz": [-5.41, -5.07, -3.95], "axis_of_b_in_HSE06": "0.00 0.00 1.00", "quadrupole_coupling_eQVzz/h_MHz": {"HSE06": 5.11, "DD-PBE0": 5.11, "r²SCAN": 4.8, "PBEsol": 4.67, "PBEsol on the mesh": 4.63}, "η_in_HSE06": 0.36}, {"nucleus": "²⁷Al", "count": 3, "place_Å": "1.60 -0.92 2.55", "from_the_nearest_atom_with_the_most_spin_Å": 3.14, "neighbours": "4 N at 1.88 to 1.89 Å", "spin_on_each_atom": {"HSE06": 0.001, "DD-PBE0": 0.002, "r²SCAN": 0.001, "PBEsol": 0.005, "PBEsol on the mesh": 0.005}, "spin_in_its_sphere_in_HSE06": {"s": -0.001, "p": -0.002, "d": 0.003}, "isotropic_a_MHz": {"HSE06": -4.49, "DD-PBE0": -4.4, "r²SCAN": -4.21, "PBEsol": -2.84, "PBEsol on the mesh": -2.91}, "axial_b_MHz": {"HSE06": 0.38, "DD-PBE0": 0.39, "r²SCAN": 0.39, "PBEsol": 0.48, "PBEsol on the mesh": 0.49}, "principal_values_in_HSE06_MHz": [-5.05, -4.68, -3.72], "axis_of_b_in_HSE06": "0.82 -0.47 0.34", "quadrupole_coupling_eQVzz/h_MHz": {"HSE06": 3.24, "DD-PBE0": 3.24, "r²SCAN": 3.08, "PBEsol": 3.12, "PBEsol on the mesh": 3.14}, "η_in_HSE06": 0.05}, {"nucleus": "¹⁴N", "count": 6, "place_Å": "-4.68 -0.90 -0.58", "from_the_nearest_atom_with_the_most_spin_Å": 4.8, "neighbours": "4 Al at 1.87 to 1.90 Å", "spin_on_each_atom": {"HSE06": 0.032, "DD-PBE0": 0.032, "r²SCAN": 0.037, "PBEsol": 0.043, "PBEsol on the mesh": 0.037}, "spin_in_its_sphere_in_HSE06": {"s": 0.001, "p": 0.024}, "isotropic_a_MHz": {"HSE06": 0.77, "DD-PBE0": 0.75, "r²SCAN": 1.08, "PBEsol": 0.59, "PBEsol on the mesh": 0.73}, "core's_part_of_a_in_HSE06_MHz": -0.6, "axial_b_MHz": {"HSE06": 0.65, "DD-PBE0": 0.65, "r²SCAN": 0.74, "PBEsol": 0.78, "PBEsol on the mesh": 0.68}, "principal_values_in_HSE06_MHz": [2.06, 0.12, 0.12], "axis_of_b_in_HSE06": "1.00 -0.01 0.01", "quadrupole_coupling_eQVzz/h_MHz": {"HSE06": -0.05, "DD-PBE0": -0.06, "r²SCAN": -0.07, "PBEsol": -0.08, "PBEsol on the mesh": -0.06}}, {"nucleus": "¹⁴N", "count": 3, "place_Å": "1.56 -0.90 4.43", "from_the_nearest_atom_with_the_most_spin_Å": 4.78, "neighbours": "4 Al at 1.88 to 1.89 Å", "spin_on_each_atom": {"HSE06": 0.025, "DD-PBE0": 0.025, "r²SCAN": 0.029, "PBEsol": 0.033, "PBEsol on the mesh": 0.032}, "spin_in_its_sphere_in_HSE06": {"s": 0.001, "p": 0.018}, "isotropic_a_MHz": {"HSE06": 0.73, "DD-PBE0": 0.72, "r²SCAN": 0.96, "PBEsol": 0.58, "PBEsol on the mesh": 0.57}, "core's_part_of_a_in_HSE06_MHz": -0.46, "axial_b_MHz": {"HSE06": 0.51, "DD-PBE0": 0.51, "r²SCAN": 0.58, "PBEsol": 0.6, "PBEsol on the mesh": 0.59}, "principal_values_in_HSE06_MHz": [1.75, 0.23, 0.21], "axis_of_b_in_HSE06": "0.51 -0.29 0.81", "quadrupole_coupling_eQVzz/h_MHz": {"HSE06": -0.05, "DD-PBE0": -0.05, "r²SCAN": -0.06, "PBEsol": -0.08, "PBEsol on the mesh": -0.07}}], "agreement_between_methods": {"about": "Each is against HSE06. The overlap is 1 − Σ|s − s′|/Σ(|s| + |s′|) over all atoms, and is 1 where their spins are the same. The counts and the mean are over the shells above that have a principal value of 5 MHz or more in HSE06, and the mean is of the changes' sizes, in the principal value whose axis lies nearest to that of HSE06's largest. DD-PBE0 has nearly HSE06's share of exact exchange in this host, so their agreement is little test.", "DD-PBE0": {"overlap_of_the_atoms'_spins": 1.0, "shells_with_the_same_sign_of_a": "6 of 6", "same_strongest_shell": true, "mean_change_in_the_largest_principal_value_percent": 1}, "r²SCAN": {"overlap_of_the_atoms'_spins": 0.96, "shells_with_the_same_sign_of_a": "6 of 6", "same_strongest_shell": true, "mean_change_in_the_largest_principal_value_percent": 11}, "PBEsol": {"overlap_of_the_atoms'_spins": 0.9, "shells_with_the_same_sign_of_a": "6 of 6", "same_strongest_shell": true, "mean_change_in_the_largest_principal_value_percent": 33}}, "host_crystal": {"space_group": "P6_3mc", "primitive_cell_Å": ["3.1071 0.0000 0.0000", "-1.5536 2.6908 0.0000", "0.0000 0.0000 4.9789"], "supercell_matrix": [[-4, 0, 0], [1, -2, 2], [2, 5, 0]], "nearest_image_Å": 12.4}, "run_times": ["a rough start in PBEsol or PBEsol+U, an HSE06 relaxation, and the couplings in HSE06 and then in the three other methods, and in PBEsol on a mesh, in VASP (160 atoms): 4,430 s on 16 vCPUs (Intel Xeon).", "a rough start in PBEsol or PBEsol+U and an HSE06 relaxation of the other state, in VASP (160 atoms): 2,134 s on 16 vCPUs (AMD EPYC)."]}